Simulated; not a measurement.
{"material": "P6₃/mmc Mg(0001) on Immm V₃B₄(112)", "family": "joints between two conductors", "design": {"substrate": "V3B4", "film": "Mg", "fit": 1}, "method": "One abrupt interface between two stoichiometric slabs in vacuum, at 0 K, with the film strained to the substrate. Indices are on the axes of each space group's standard setting. Each crystal was relaxed beforehand in r²SCAN+rVV10 in VASP. The learned potential PET-MAD ranked its faces and endings, and with D3 chose the arrangement, and but for magnetic metals and some other magnets set the film's thinning and inner displacements and each slab's far face, which DFT holds as they are. r²SCAN+rVV10 in our DFT code (PAW, 480 eV, dipole correction) relaxed up to 6 Å on each side of the interface, and the same atoms of each slab alone, for up to three pairs of endings. The values are those of the pair with the highest work of separation less the cost of its two cuts, which is the potential's less what the bare slabs gain in DFT.", "check_against_measurements": {"summary": "The works were compared with published values for 30 pairs. The 6 pairs of solid elements, whose values rest on estimated surface energies, were 0.27 J/m² off (root mean square), but the 24 of a metal on a carbide, nitride or boride, mostly measured as liquid drops and then raised by 28% (the median by which the solid metals' calculated surface energies exceed their liquids' measured surface tensions), were 1.3 J/m² too high on average, and their differences hardly beat predicting none (1.15 against 1.26 J/m²). The work functions of 41 faces, nearly all of elements, were 0.31 eV off, and 0.11 eV too low on average. Works between other compounds, and the distance, are unchecked. About a fifth of the library was added after this comparison: most of its magnets, ordered alloys and semimetals, every crystal of over 24 atoms, and those with Pr, Nd or a noble gas.", "properties": {"work of separation": {"bar": "missed, with an error in a change of 1.18 J/m², against a bar of 0.45 and 1.44 for predicting no change", "least_change_taken_as_resolved": "1.45 J/m²"}, "contact potential": {"bar": "missed, with an error in a change of 0.41 eV, against a bar of 0.30 and 0.82 for predicting no change", "least_change_taken_as_resolved": "0.45 eV"}}}, "warnings": ["Nothing tests how far the two crystals would react in time, or whether this interface could be grown. Other faces, endings or oxygen contents can give very different values."], "substrate": {"formula": "V3B4", "space_group": "Immm", "lattice_lengths_A": [2.967, 3.022, 13.148], "face": "(112)", "cells_in_the_ending": 1, "outer_planes_before_relaxing": "VB₂, V₂B at 0.6 Å, B at 0.9 Å, VB₂ at 2.1 Å", "on_the_relaxed_bare_face": "each element's outermost atom lies at a depth of 0.0 Å for B and 0.2 Å for V", "bare_work_function_eV": 4.78}, "film": {"formula": "Mg", "space_group": "P6_3/mmc", "lattice_lengths_A": [3.142, 3.142, 5.236], "face": "(0001)", "cells_in_the_ending": 1, "outer_planes_before_relaxing": "Mg, Mg at 2.6 Å", "note": "The lattice lengths are the unstrained crystal's, and the bare levels the strained film's.", "bare_work_function_eV": 3.87}, "fit": "7 cells of Mg(0001) on 2 of V₃B₄(112), with [1-540] along [3-1-1], in 58.5 Å² and 119 atoms; the film is strained by +1.9% and −4.1% in the plane and +0.5% along its normal", "values": {"work_of_separation_J_per_m2": 2.45, "shortest_distance_across_A": 2.27, "contact_potential_eV": -0.91}, "standard_errors": {}, "definitions": {"work_of_separation_J_per_m2": "The energy to part the interface into two relaxed slabs, with the film still strained.", "shortest_distance_across_A": "The shortest distance between an atom of the substrate and one of the film.", "contact_potential_eV": "The film's work function less the substrate's, on the bare faces that join."}, "search": ["the learned potential PET-MAD, with D3's dispersion, relaxed 32 placings, and has a work of separation of 2.82 J/m² for this one", "V₃B₄ ends, before relaxing and in one cell of its face, in VB₂, V₂B at 0.6 Å, B at 0.9 Å, VB₂ at 2.1 Å", "Mg ends, before relaxing and in one cell of its face, in Mg, Mg at 2.6 Å"], "other_endings": [], "bonding": "shortest distance across 2.27 Å (Mg–B, the film's atom first); contacts within 1.17 times their covalent radii and 0.7 Å of both atoms' shortest: Mg–B 15.4 per nm² at 2.27–2.61 Å, Mg–V 22.2 per nm² at 2.71–3.20 Å", "structure": {"cell_A": [[4.196, 6.907, 0.0], [-4.274, 6.907, 0.0], [0.0, 0.0, 38.4]], "symbols": "B B V V V B B B B V V V B B B B V V V B B B B V V V B B B B V V V B B B B V V V B B B B V V V B B B B V V V B B B B V V V B B B B V V V B B B B V V V B B B B V V V B B Mg Mg Mg Mg Mg Mg Mg Mg Mg Mg Mg Mg Mg Mg Mg Mg Mg Mg Mg Mg Mg Mg Mg Mg Mg Mg Mg Mg Mg Mg Mg Mg Mg Mg Mg", "substrate_atoms": 84, "positions_from_the_learned_potential_A": [[0.84, 5.34, 7.63], [-0.21, 9.33, 7.81], [2.91, 5.92, 7.89], [1.86, 3.28, 8.16], [-3.44, 7.48, 8.33], [-0.28, 10.98, 8.1], [-1.32, 8.16, 8.36], [-1.27, 11.52, 9.6], [-2.32, 8.69, 9.78], [0.87, 5.28, 9.83], [-0.21, 9.51, 10.09], [2.99, 6.83, 10.29], [1.95, 3.42, 10.32], [-3.36, 7.48, 10.51], [0.92, 3.98, 11.62], [-0.16, 8.04, 11.8], [-1.24, 11.53, 11.82], [-2.28, 8.85, 12.08], [0.92, 6.18, 12.31], [-0.15, 9.67, 12.33], [3.04, 6.82, 12.52], [-1.19, 10.24, 13.62], [-2.23, 7.38, 13.81], [0.96, 3.97, 13.82], [-0.11, 8.2, 14.07], [3.08, 5.53, 14.32], [-2.23, 9.02, 14.34], [0.97, 6.17, 14.52], [1.02, 2.67, 15.65], [-0.1, 13.64, 15.81], [-1.14, 10.23, 15.85], [-2.18, 7.55, 16.07], [1.02, 4.88, 16.33], [-0.06, 8.37, 16.35], [3.11, 5.53, 16.52], [-1.07, 8.9, 17.73], [2.1, 6.08, 17.91], [1.07, 2.66, 17.87], [-0.06, 13.77, 18.0], [-1.08, 11.14, 18.28], [-2.14, 7.71, 18.36], [1.03, 4.86, 18.56], [0.8, 12.25, 7.63], [-0.18, 2.42, 7.81], [-1.33, 5.92, 7.89], [1.82, 10.18, 8.16], [0.8, 7.48, 8.33], [-0.24, 4.08, 8.1], [2.92, 8.16, 8.36], [-1.23, 4.62, 9.6], [1.91, 8.69, 9.78], [0.83, 12.18, 9.83], [-0.18, 2.6, 10.09], [-1.25, 6.83, 10.29], [1.91, 10.32, 10.32], [0.87, 7.48, 10.51], [0.88, 10.89, 11.62], [-0.12, 1.13, 11.8], [-1.2, 4.62, 11.82], [1.96, 8.85, 12.08], [-3.31, 6.18, 12.31], [-0.12, 2.77, 12.33], [-1.19, 6.82, 12.52], [-1.16, 3.33, 13.62], [2.0, 7.38, 13.81], [0.92, 10.88, 13.82], [-0.07, 1.3, 14.07], [-1.15, 5.53, 14.31], [2.01, 9.02, 14.34], [-3.27, 6.18, 14.51], [0.97, 9.58, 15.63], [-0.06, 6.74, 15.8], [-1.1, 3.32, 15.85], [2.06, 7.56, 16.07], [0.97, 11.79, 16.28], [-0.02, 1.46, 16.36], [-1.12, 5.54, 16.5], [-1.05, 2.0, 17.72], [-2.11, 6.08, 17.92], [1.04, 9.6, 17.83], [-0.01, 6.86, 17.97], [-1.05, 4.23, 18.2], [2.05, 7.73, 18.35], [1.01, 11.76, 18.4], [-0.75, 5.47, 30.77], [1.0, 5.19, 28.14], [-0.75, 5.48, 25.53], [1.0, 5.22, 23.01], [-0.7, 5.62, 20.48], [1.68, 3.5, 30.77], [-0.84, 10.12, 28.14], [1.68, 3.5, 25.53], [-0.87, 10.13, 22.94], [1.48, 3.53, 20.52], [-1.34, 2.51, 30.77], [0.41, 2.23, 28.14], [-1.34, 2.52, 25.53], [0.35, 2.23, 22.97], [-1.3, 2.29, 20.14], [-3.18, 7.45, 30.77], [-1.43, 7.16, 28.14], [-3.18, 7.45, 25.53], [-1.45, 7.2, 22.95], [-3.19, 7.45, 20.51], [2.27, 6.46, 30.77], [-0.25, 13.08, 28.14], [2.27, 6.46, 25.53], [-0.28, 13.09, 22.97], [2.31, 6.29, 20.27], [0.42, 11.39, 30.77], [-2.02, 4.2, 28.14], [0.42, 11.4, 25.53], [-1.98, 4.21, 22.98], [0.58, 11.29, 20.55], [-0.17, 8.43, 30.77], [1.59, 8.15, 28.14], [-0.17, 8.44, 25.53], [1.53, 8.17, 22.76], [-0.41, 8.61, 20.08]], "relaxed_positions_A": [[0.84, 5.34, 7.63], [-0.21, 9.33, 7.81], [2.91, 5.92, 7.89], [1.86, 3.28, 8.16], [-3.44, 7.48, 8.33], [-0.28, 10.98, 8.1], [-1.32, 8.16, 8.36], [-1.27, 11.52, 9.6], [-2.32, 8.69, 9.78], [0.87, 5.28, 9.83], [-0.21, 9.51, 10.09], [2.99, 6.83, 10.29], [1.95, 3.42, 10.32], [-3.36, 7.48, 10.51], [0.92, 3.98, 11.62], [-0.16, 8.04, 11.8], [-1.24, 11.53, 11.82], [-2.28, 8.85, 12.08], [0.92, 6.18, 12.31], [-0.15, 9.67, 12.33], [3.04, 6.82, 12.52], [-1.19, 10.24, 13.62], [-2.23, 7.38, 13.81], [0.96, 3.97, 13.82], [-0.12, 8.2, 14.07], [3.08, 5.53, 14.31], [-2.24, 9.02, 14.34], [0.96, 6.17, 14.52], [1.0, 2.67, 15.65], [-0.12, 13.64, 15.83], [-1.15, 10.22, 15.85], [-2.19, 7.55, 16.08], [1.0, 4.87, 16.32], [-0.08, 8.37, 16.36], [3.1, 5.51, 16.54], [-1.08, 8.91, 17.75], [2.08, 6.06, 17.93], [1.06, 2.65, 17.86], [-0.07, 13.75, 18.01], [-1.1, 11.12, 18.3], [-2.14, 7.7, 18.39], [1.03, 4.83, 18.57], [0.8, 12.25, 7.63], [-0.18, 2.42, 7.81], [-1.33, 5.92, 7.89], [1.82, 10.18, 8.16], [0.8, 7.48, 8.33], [-0.24, 4.08, 8.1], [2.92, 8.16, 8.36], [-1.23, 4.62, 9.6], [1.91, 8.69, 9.78], [0.83, 12.18, 9.83], [-0.18, 2.6, 10.09], [-1.25, 6.83, 10.29], [1.91, 10.32, 10.32], [0.87, 7.48, 10.51], [0.88, 10.89, 11.62], [-0.12, 1.13, 11.8], [-1.2, 4.62, 11.82], [1.96, 8.85, 12.08], [-3.31, 6.18, 12.31], [-0.12, 2.77, 12.33], [-1.19, 6.82, 12.52], [-1.16, 3.33, 13.62], [2.0, 7.38, 13.81], [0.92, 10.88, 13.82], [-0.08, 1.3, 14.07], [-1.16, 5.53, 14.31], [2.0, 9.02, 14.33], [-3.28, 6.17, 14.52], [0.96, 9.58, 15.63], [-0.08, 6.73, 15.82], [-1.11, 3.31, 15.85], [2.05, 7.55, 16.08], [0.96, 11.78, 16.29], [-0.04, 1.46, 16.38], [-1.13, 5.53, 16.52], [-1.06, 2.0, 17.75], [-2.12, 6.06, 17.98], [1.03, 9.59, 17.83], [-0.03, 6.85, 17.98], [-1.08, 4.21, 18.21], [2.05, 7.71, 18.36], [1.0, 11.73, 18.43], [-0.76, 5.52, 30.95], [0.99, 5.23, 28.33], [-0.76, 5.53, 25.72], [1.03, 5.25, 23.12], [-0.73, 5.6, 20.51], [1.67, 3.55, 30.95], [-0.85, 10.17, 28.33], [1.67, 3.55, 25.72], [-0.85, 10.16, 23.08], [1.49, 3.53, 20.56], [-1.35, 2.56, 30.95], [0.4, 2.27, 28.33], [-1.35, 2.57, 25.72], [0.38, 2.27, 23.09], [-1.29, 2.32, 20.19], [-3.2, 7.5, 30.95], [-1.44, 7.21, 28.33], [-3.2, 7.5, 25.72], [-1.43, 7.22, 23.07], [-3.2, 7.47, 20.55], [2.26, 6.51, 30.95], [-0.26, 13.13, 28.33], [2.26, 6.51, 25.72], [-0.25, 13.12, 23.11], [2.31, 6.29, 20.31], [0.41, 11.44, 30.95], [-2.03, 4.25, 28.33], [0.41, 11.45, 25.72], [-1.98, 4.24, 23.12], [0.58, 11.29, 20.62], [-0.18, 8.48, 30.95], [1.58, 8.19, 28.33], [-0.18, 8.49, 25.72], [1.57, 8.21, 22.9], [-0.39, 8.6, 20.14]], "largest_force_eV_per_A": 0.014}, "run_times": ["structure search with the learned potential PET-MAD and D3 (119 atoms): 144 s on 16 vCPUs (AMD EPYC).", "r²SCAN+rVV10 relaxation of a slab in our DFT code, 3 runs (35 to 119 atoms): 20 to 114 s each on 16 vCPUs (AMD EPYC).", "r²SCAN+rVV10 single point of a slab in our DFT code, 3 runs (35 to 119 atoms): 27 to 295 s each on 16 vCPUs (AMD EPYC)."]}